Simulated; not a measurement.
{"material": "Hf0.5Zr0.5O2 with Fe on 18.8% of the cation sites and compensating vacancies on 4.69% of the O sites, stress-free", "wanted": "its permittivity, stiffness and piezoelectric constants", "series": ["Hf0.5Zr0.5O2 with 6 X on cation sites and 3 anion vacancies, in a cell of 32 formula units, stress-free: the element X changes", "Hf0.5Zr0.5O2 with 2n Fe on cation sites and n anion vacancies, in a cell of 32 formula units, stress-free: the number n changes", "Fluorite oxides with 6 Fe on cation sites and 3 anion vacancies, in a cell of 32 formula units, stress-free: the host changes"], "method": "Plane-wave PAW DFT in our DFT code, at 0 K, in a neutral periodic cell of 32 formula units, Hf13Zr13Fe6O61, with a smooth cutoff centred at 570 eV (510 in HSE06). Structures were searched with the learned potential PET-MAD, and relaxed on the forces of r²SCAN+rVV10. The cations are in one fixed quasi-random arrangement. Vacancies and guest anions are on the lowest sites that a search of each stress-free phase found. The search for the tetragonal phase leans against forms in which Hf and Zr lose their eighth bond, so such a form can lie lower. The cell's edges are relaxed and its angles held, but for the monoclinic one. The moments of Fe start high and parallel, and there is no Hubbard U. Values in r²SCAN, PBEsol, LDA and HSE06 are each relaxed again in that functional, on its own lattice. Gaps are between the last filled and the first empty level on four k-points that include Γ, after a search for lower electronic states. Optical permittivities and Born charges are by perturbation theory, on k-points that our DFT code refines. The ions' harmonic response, the stiffness and the Berry phases are by finite differences on the k-point (¼, ¼, ¼), and in HSE06 on those four points.", "definitions": "Permittivities are relative and at fixed strain, stiffnesses are at fixed field, and piezoelectric constants are the proper ones. All are those of one domain, with no part from moving walls, hopping defects or a change of phase. Axes 1, 2 and 3 are x, y and z, which lie along or near each cell's a, b and c. In the polar phase a is the long axis, and c points along the polarisation as counted from the fluorite structure. The tetragonal phase has a cell like the fluorite's, and its fourfold axis is that of its largest shift, which is usually a. d33f is along c, with the plane across it clamped. A mean is a third of the trace. The effective polar frequency is that at which one vibration with all the Born charges' strength would give the ions' part of the permittivity. The shifts are means along axis 3, for a field or a strain along it, and linearity is tested only there. Coordinations are Hoppe's effective ones.", "known_errors": ["Mean errors of r²SCAN+rVV10 against measurements at room temperature, with marks that were set beforehand: monoclinic and polar fluorites' static permittivity, 17% on 4 values (mark 25%); bulk yttria-stabilised zirconia's static permittivity, 21% on 4 values (mark 20%) and 44% on 1 change with doping, which misses; doped tetragonal and cubic films' static permittivity, 41% on 6 values (mark 25%), which misses; yttria-stabilised zirconia's optical permittivity, 9% on 1 value (mark 10%).", "For HfO2 and its alloys alone, the sizes were off by these amounts: static permittivity −31 to +145% (8 values).", "For ZrO2 and its alloys alone, the sizes were off by these amounts: static permittivity −11 to +27% (6 values); optical permittivity +9% (1 value).", "Laboratories differ by up to about half on these permittivities. Stiffnesses, piezoelectric constants, strained films and uncompensated vacancies weren't checked against measurements.", "Against denser k-meshes, in one or two doped cells, the semilocal permittivities, stiffnesses and e33 moved by 0.2% at most, and the shears' e by under 2%, but the one k-point splits tetragonal HfO2's two equal principal values by up to 6%.", "In 16 polar cells VASP, along our DFT code's patterns of shifts, differed on average by 2.9% in the ions' part of ε33, 3.7% in e33 and 0.6% in C33.", "In 3 doped hafnias, the standard deviation between two or three quasi-random arrangements was 0 to 2% in the monoclinic phase's mean static permittivity, 1 to 5% in the polar one's, 18 to 39% in the tetragonal one's and 7 to 43% in e33.", "In 5 doped zirconias, the standard deviation between two or three quasi-random arrangements was 0 to 1% in the monoclinic phase's mean static permittivity, 1 to 10% in the polar one's, 2 to 7% in the tetragonal one's and 3 to 32% in e33."], "doubts": ["Some of these results are doubtful; see the notes after them."], "phases": {"polar orthorhombic (Pca2₁)": {"mean_static_permittivity": {"r²SCAN+rVV10": 24.3, "r²SCAN": 25.1, "PBEsol": 27.0, "HSE06": 24.1}, "static_permittivity_11_22_33": {"r²SCAN+rVV10": [21.6, 25.3, 25.8], "r²SCAN": [22.4, 26.2, 26.5], "PBEsol": [24.5, 28.3, 28.1], "HSE06": [21.6, 25.3, 25.4]}, "mean_optical_permittivity": {"r²SCAN+rVV10": 5.17, "r²SCAN": 5.14, "PBEsol": 5.84, "HSE06": 4.65}, "e33_C_per_m2": {"r²SCAN+rVV10": -1.53, "r²SCAN": -1.37, "PBEsol": -1.55, "HSE06": -1.27}, "e31_C_per_m2": {"r²SCAN+rVV10": -1.27, "r²SCAN": -1.49, "PBEsol": -1.35, "HSE06": -1.43}, "e32_C_per_m2": {"r²SCAN+rVV10": -1.33, "r²SCAN": -1.3, "PBEsol": -1.44, "HSE06": -1.21}, "e15_C_per_m2": {"r²SCAN+rVV10": -0.18, "r²SCAN": -0.21, "PBEsol": -0.14, "HSE06": -0.18}, "e24_C_per_m2": {"r²SCAN+rVV10": 0.57, "r²SCAN": 0.57, "PBEsol": 0.55, "HSE06": 0.56}, "d33_pm_per_V": {"r²SCAN+rVV10": -3.2, "r²SCAN": -2.4, "PBEsol": -3.2, "HSE06": -2.2}, "d31_pm_per_V": {"r²SCAN+rVV10": -1.9, "r²SCAN": -3.2, "PBEsol": -2.1, "HSE06": -3.3}, "d32_pm_per_V": {"r²SCAN+rVV10": -1.8, "r²SCAN": -1.6, "PBEsol": -2.3, "HSE06": -1.4}, "d15_pm_per_V": {"r²SCAN+rVV10": -2.5, "r²SCAN": -3.3, "PBEsol": -1.9, "HSE06": -3.0}, "d24_pm_per_V": {"r²SCAN+rVV10": 9.1, "r²SCAN": 9.5, "PBEsol": 10.3, "HSE06": 9.5}, "d33f_pm_per_V": {"r²SCAN+rVV10": -4.37, "r²SCAN": -3.88, "PBEsol": -4.7, "HSE06": -3.45}, "C11_C22_C33_GPa": {"r²SCAN+rVV10": [325, 357, 347], "r²SCAN": [308, 354, 348], "PBEsol": [305, 333, 327], "HSE06": [303, 366, 361]}, "C23_C13_C12_GPa": {"r²SCAN+rVV10": [120, 106, 136], "r²SCAN": [118, 98, 127], "PBEsol": [114, 103, 130], "HSE06": [120, 94, 126]}, "C44_C55_C66_GPa": {"r²SCAN+rVV10": [69, 69, 95], "r²SCAN": [67, 65, 90], "PBEsol": [61, 62, 87], "HSE06": [69, 61, 88]}, "Hill_bulk_and_shear_moduli_GPa": {"r²SCAN+rVV10": [194, 88], "r²SCAN": [187, 86], "PBEsol": [184, 80], "HSE06": [188, 86]}, "gap_eV": {"r²SCAN+rVV10": 1.47, "r²SCAN": 1.47, "PBEsol": 0.45, "LDA": 0.2, "HSE06": 3.37}, "lattice_constants_A": {"r²SCAN+rVV10": [5.204, 5.013, 5.045], "r²SCAN": [5.222, 5.025, 5.06], "PBEsol": [5.199, 5.01, 5.04], "LDA": [5.148, 4.97, 4.995], "HSE06": [5.213, 5.021, 5.057]}, "no_value": {"LDA": "Its gap is under 0.3 eV, so no response was calculated."}, "what_explains_them_in_r²SCAN+rVV10": {"volume_per_cation_site_A3": 32.9, "density_g_per_cm3": 7.598, "by_element": {"Fe": {"coordination": 5.1, "bond_A": 2.009, "bader_charge_e": 1.84, "mean_born_charge_e": 3.59, "shift_against_O_pm_per_MV_per_cm": 1.02, "shift_against_O_pm_per_percent_of_strain": -1.57}, "Hf": {"coordination": 6.5, "bond_A": 2.12, "bader_charge_e": 2.72, "mean_born_charge_e": 5.29, "shift_against_O_pm_per_MV_per_cm": 0.81, "shift_against_O_pm_per_percent_of_strain": -0.96}, "Zr": {"coordination": 6.6, "bond_A": 2.136, "bader_charge_e": 2.68, "mean_born_charge_e": 5.33, "shift_against_O_pm_per_MV_per_cm": 0.85, "shift_against_O_pm_per_percent_of_strain": -1.08}, "O": {"coordination": 3.3, "bond_A": 2.104, "bader_charge_e": -1.33, "mean_born_charge_e": -2.62}}, "largest_shear_stress_that_the_held_shape_leaves_GPa": 1.1, "anions'_mean_polar_shift_A": 0.248, "moment_muB": 30.0, "vacancies'_and_guest_anions'_sites": [{"what": "anion vacancy", "bonded_sites": ["Fe", "Fe", "Zr"], "nearest_dopant_A": 2.0, "nearest_vacancy_A": 2.8}, {"what": "anion vacancy", "bonded_sites": ["Fe", "Fe", "Hf"], "nearest_dopant_A": 2.0, "nearest_vacancy_A": 2.8}, {"what": "anion vacancy", "bonded_sites": ["Fe", "Fe", "Hf", "Hf"], "nearest_dopant_A": 2.1, "nearest_vacancy_A": 2.8}], "effective_polar_frequency_per_cm": 297, "ions'_part_of_the_permittivity_33": {"linear": 20.7, "between fields of ±1 MV/cm": 20.7}, "with_the_ions_clamped": {"e33_C_per_m2": 0.59, "C33_GPa": 413}, "ions'_part_of_e33_C_per_m2": {"linear": -2.11, "between strains of ±0.5%": -2.12}}}, "tetragonal (P4₂/nmc)": {"mean_static_permittivity": {"r²SCAN+rVV10": 28.7, "r²SCAN": 29.6, "PBEsol": 33.8, "HSE06": 28.2}, "static_permittivity's_principal_values": {"r²SCAN+rVV10": [22.3, 28.1, 35.7], "r²SCAN": [22.4, 28.8, 37.7], "PBEsol": [24.8, 34.1, 42.6], "HSE06": [21.5, 27.9, 35.2]}, "mean_optical_permittivity": {"r²SCAN+rVV10": 5.12, "r²SCAN": 5.09, "PBEsol": 5.76, "HSE06": 4.61}, "Hill_bulk_and_shear_moduli_GPa": {"r²SCAN+rVV10": [182, 75]}, "gap_eV": {"r²SCAN+rVV10": 1.54, "r²SCAN": 1.58, "PBEsol": 0.52, "LDA": 0.22, "HSE06": 3.57}, "lattice_constants_A": {"r²SCAN+rVV10": [5.134, 5.078, 5.053], "r²SCAN": [5.153, 5.094, 5.066], "PBEsol": [5.13, 5.075, 5.05], "LDA": [5.078, 5.021, 5.01], "HSE06": [5.144, 5.089, 5.057]}, "share_of_Hf_and_Zr_with_eight_bonds_of_those_that_vacancies_allow": {"r²SCAN+rVV10": 0.55, "r²SCAN": 0.55, "PBEsol": 0.74, "LDA": 0.8, "HSE06": 0.55}, "no_value": {"LDA": "Its gap is under 0.3 eV, so no response was calculated."}, "what_explains_them_in_r²SCAN+rVV10": {"volume_per_cation_site_A3": 32.93, "density_g_per_cm3": 7.59, "by_element": {"Fe": {"coordination": 4.7, "bond_A": 1.965, "bader_charge_e": 1.86, "mean_born_charge_e": 3.64, "shift_against_O_pm_per_MV_per_cm": 1.24}, "Hf": {"coordination": 6.7, "bond_A": 2.134, "bader_charge_e": 2.73, "mean_born_charge_e": 5.29, "shift_against_O_pm_per_MV_per_cm": 1.06}, "Zr": {"coordination": 6.5, "bond_A": 2.138, "bader_charge_e": 2.68, "mean_born_charge_e": 5.31, "shift_against_O_pm_per_MV_per_cm": 1.04}, "O": {"coordination": 3.3, "bond_A": 2.104, "bader_charge_e": -1.34, "mean_born_charge_e": -2.62}}, "largest_shear_stress_that_the_held_shape_leaves_GPa": 1.4, "anions'_mean_tetragonal_shift_along_a_b_c_A": [0.25, 0.04, 0.04], "moment_muB": 30.0, "vacancies'_and_guest_anions'_sites": [{"what": "anion vacancy", "bonded_sites": ["Fe", "Fe", "Fe", "Hf"], "nearest_dopant_A": 2.1, "nearest_vacancy_A": 3.6}, {"what": "anion vacancy", "bonded_sites": ["Fe", "Hf", "Hf", "Zr"], "nearest_dopant_A": 2.4, "nearest_vacancy_A": 3.2}, {"what": "anion vacancy", "bonded_sites": ["Fe", "Hf", "Hf", "Zr"], "nearest_dopant_A": 2.1, "nearest_vacancy_A": 3.2}], "effective_polar_frequency_per_cm": 265, "ions'_part_of_the_permittivity_33": {"linear": 26.1, "between fields of ±1 MV/cm": 26.1}}}, "monoclinic (P2₁/c)": {"mean_static_permittivity": {"r²SCAN+rVV10": 18.9, "r²SCAN": 19.2, "PBEsol": 20.4, "HSE06": 18.2}, "static_permittivity's_principal_values": {"r²SCAN+rVV10": [16.5, 20.0, 20.3], "r²SCAN": [16.7, 20.3, 20.6], "PBEsol": [17.5, 21.5, 22.2], "HSE06": [16.2, 19.1, 19.4]}, "mean_optical_permittivity": {"r²SCAN+rVV10": 4.94, "r²SCAN": 4.91, "PBEsol": 5.55, "HSE06": 4.45}, "Hill_bulk_and_shear_moduli_GPa": {"r²SCAN+rVV10": [182, 82]}, "gap_eV": {"r²SCAN+rVV10": 1.44, "r²SCAN": 1.46, "PBEsol": 0.42, "LDA": 0.13, "HSE06": 3.38}, "lattice_constants_A": {"r²SCAN+rVV10": [5.276, 5.109, 5.132], "r²SCAN": [5.298, 5.128, 5.142], "PBEsol": [5.276, 5.108, 5.133], "LDA": [5.224, 5.062, 5.094], "HSE06": [5.294, 5.13, 5.132]}, "no_value": {"LDA": "Its gap is under 0.3 eV, so no response was calculated."}, "what_explains_them_in_r²SCAN+rVV10": {"angles_deg": [90.0, 90.0, 99.4], "volume_per_cation_site_A3": 34.12, "density_g_per_cm3": 7.327, "by_element": {"Fe": {"coordination": 5.0, "bond_A": 1.998, "bader_charge_e": 1.86, "mean_born_charge_e": 3.61, "shift_against_O_pm_per_MV_per_cm": 0.7}, "Hf": {"coordination": 6.4, "bond_A": 2.109, "bader_charge_e": 2.71, "mean_born_charge_e": 5.16, "shift_against_O_pm_per_MV_per_cm": 0.53}, "Zr": {"coordination": 6.6, "bond_A": 2.135, "bader_charge_e": 2.68, "mean_born_charge_e": 5.27, "shift_against_O_pm_per_MV_per_cm": 0.57}, "O": {"coordination": 3.3, "bond_A": 2.1, "bader_charge_e": -1.33, "mean_born_charge_e": -2.58}}, "largest_shear_stress_that_the_held_shape_leaves_GPa": 0.8, "moment_muB": 30.0, "vacancies'_and_guest_anions'_sites": [{"what": "anion vacancy", "bonded_sites": ["Fe", "Fe", "Hf"], "nearest_dopant_A": 2.0, "nearest_vacancy_A": 2.8}, {"what": "anion vacancy", "bonded_sites": ["Fe", "Fe", "Hf"], "nearest_dopant_A": 2.1, "nearest_vacancy_A": 2.8}, {"what": "anion vacancy", "bonded_sites": ["Fe", "Hf", "Hf"], "nearest_dopant_A": 2.1, "nearest_vacancy_A": 5.6}], "effective_polar_frequency_per_cm": 340, "ions'_part_of_the_permittivity_33": {"linear": 14.8, "between fields of ±1 MV/cm": 14.8}}}}, "changes": {"from": "Hf0.5Zr0.5O2, stress-free", "the polar phase's mean static permittivity": {"r²SCAN+rVV10": 1.4, "r²SCAN": 1.5, "PBEsol": 2.8, "HSE06": 1.4, "methods_agree_on_the_sign": "yes"}, "the polar phase's e33, in C/m²": {"r²SCAN+rVV10": -0.01, "r²SCAN": 0.0, "PBEsol": -0.11, "HSE06": 0.08, "methods_agree_on_the_sign": "no"}, "the polar phase's d33 with its plane clamped, in pm/V": {"r²SCAN+rVV10": -0.49, "r²SCAN": -0.4, "PBEsol": -0.88, "HSE06": -0.13, "methods_agree_on_the_sign": "yes"}, "the tetragonal phase's mean static permittivity": {"r²SCAN+rVV10": -31.5, "r²SCAN": -47.7, "PBEsol": -29.6, "HSE06": -34.7, "methods_agree_on_the_sign": "yes"}, "the monoclinic phase's mean static permittivity": {"r²SCAN+rVV10": 0.4, "r²SCAN": 0.4, "PBEsol": 1.0, "HSE06": 0.1, "methods_agree_on_the_sign": "too close to tell"}}, "r²SCAN+rVV10_structure_of_the_polar_phase": {"cell_A": [[10.408, 0.0, 0.0], [0.0, 10.026, 0.0], [0.0, 0.0, 10.089]], "fractional_positions": {"Fe": "0.9834 0.0041 0.9939; 0.7845 0.4760 0.7505; 0.4917 0.7777 0.7603; 0.4642 0.4756 0.4732; 0.5026 0.2406 0.2256; 0.2875 0.5067 0.7347", "Hf": "0.9874 0.9919 0.5069; 0.0193 0.7617 0.2517; 0.9829 0.4888 0.5058; 0.0165 0.2592 0.7555; 0.7489 0.7620 0.4973; 0.7397 0.2443 0.4812; 0.5160 0.7618 0.2523; 0.4860 0.4958 0.9962; 0.5103 0.2548 0.7553; 0.2652 0.9930 0.2496; 0.2305 0.7572 0.0022; 0.2350 0.7566 0.5027; 0.2345 0.2636 0.9972", "Zr": "0.0163 0.7530 0.7574; 0.9818 0.4867 0.0037; 0.0195 0.2578 0.2514; 0.7630 0.9843 0.7534; 0.7694 0.9980 0.2510; 0.7427 0.7678 0.0173; 0.7590 0.4913 0.2594; 0.7344 0.2585 0.0032; 0.4822 0.9879 0.0004; 0.4839 0.9945 0.5024; 0.2576 0.9913 0.7534; 0.2680 0.4919 0.2476; 0.2363 0.2656 0.5070", "O": "0.8593 0.8451 0.8730; 0.8878 0.8513 0.6259; 0.8733 0.8601 0.3762; 0.8857 0.8620 0.1292; 0.9132 0.5897 0.8282; 0.7906 0.5895 0.5920; 0.9262 0.5987 0.3373; 0.8152 0.5940 0.0831; 0.8681 0.3466 0.8768; 0.8713 0.3508 0.6262; 0.8706 0.3586 0.3754; 0.8804 0.3568 0.1294; 0.9330 0.0831 0.8156; 0.8083 0.0752 0.5678; 0.9255 0.1005 0.3352; 0.8173 0.0911 0.0692; 0.6143 0.8734 0.8767; 0.6273 0.8586 0.6267; 0.6230 0.9008 0.3794; 0.6319 0.9011 0.1300; 0.6796 0.6648 0.3300; 0.5716 0.6628 0.0708; 0.6258 0.4073 0.8484; 0.6310 0.4133 0.4352; 0.6278 0.3978 0.1283; 0.6793 0.1539 0.8238; 0.5739 0.1687 0.5769; 0.6779 0.1754 0.3046; 0.5603 0.1643 0.0569; 0.3579 0.8600 0.8786; 0.3809 0.8571 0.6274; 0.3697 0.8555 0.3780; 0.3839 0.8525 0.1262; 0.4572 0.6065 0.8152; 0.3367 0.5956 0.5637; 0.4379 0.5887 0.3138; 0.3209 0.5892 0.0659; 0.3688 0.3658 0.8693; 0.3970 0.3589 0.6206; 0.3646 0.3520 0.3685; 0.3833 0.3532 0.1198; 0.4320 0.0880 0.8189; 0.3177 0.0924 0.5708; 0.4370 0.0890 0.3169; 0.3152 0.0891 0.0693; 0.1094 0.8920 0.8823; 0.1320 0.8924 0.6279; 0.1182 0.8977 0.3793; 0.1391 0.8870 0.1321; 0.1867 0.6515 0.8171; 0.0650 0.6582 0.5707; 0.1852 0.6614 0.3224; 0.0661 0.6559 0.0744; 0.1079 0.3863 0.8852; 0.1358 0.4008 0.6342; 0.1153 0.3988 0.3810; 0.1339 0.3920 0.1290; 0.1848 0.1629 0.8193; 0.0643 0.1641 0.5729; 0.1832 0.1602 0.3241; 0.0670 0.1544 0.0711"}}, "notes_on_the_results": {"doubts": ["In PBEsol the polar phase's gap is under 0.6 eV, where a functional's error in the gap can weigh heavily on the responses.", "In the polar phase our DFT code warned of lower_energy_magnetic_state.", "In r²SCAN+rVV10, r²SCAN, PBEsol and HSE06 the tetragonal cell has distorted with the cell's own period, and only 55 to 74% of the Hf and Zr that could have eight bonds keep them. That can halve its permittivity.", "In PBEsol the tetragonal phase's gap is under 0.6 eV, where a functional's error in the gap can weigh heavily on the responses.", "In PBEsol the monoclinic phase's gap is under 0.6 eV, where a functional's error in the gap can weigh heavily on the responses.", "In the monoclinic phase our DFT code warned of lower_energy_magnetic_state."]}, "run_times": ["one phase's search with PET-MAD, and its r²SCAN+rVV10 relaxations in our DFT code, 6 runs (93 atoms): 2,226 to 9,823 s each on 8 vCPUs (AMD EPYC).", "r²SCAN+rVV10 relaxations and responses to fields and strains, for 3 phases, in our DFT code (93 atoms): 588 s on one H200.", "the phases relaxed again in r²SCAN, in our DFT code, with steps from PET-MAD (93 atoms): 753 s on 8 vCPUs (AMD EPYC).", "r²SCAN relaxations and responses to fields and strains, for 3 phases, in our DFT code (93 atoms): 337 s on one H200.", "the phases relaxed again in PBEsol, in our DFT code, with steps from PET-MAD (93 atoms): 494 s on 8 vCPUs (AMD EPYC).", "PBEsol relaxations and responses to fields and strains, for 3 phases, in our DFT code (93 atoms): 227 s on one H200.", "the phases relaxed again in LDA, in our DFT code, with steps from PET-MAD (93 atoms): 494 s on 8 vCPUs (AMD EPYC).", "LDA relaxations and responses to fields and strains, for 3 phases, in our DFT code (93 atoms): 37 s on one H200.", "HSE06 relaxations and responses to fields and strains, for 3 phases, in our DFT code (93 atoms): 979 s on one H200."]}